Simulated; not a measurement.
{"formula": "ZnAl3", "space_group": "R-3m", "property": "plasma frequency and Fermi velocity", "method": {"name": "r²SCAN", "program": "The DFT code and BoltzTraP2 26.3.1", "known_error": "In our tests on 28 metals, its plasma frequencies missed the measured ones by 13% in the median and were mostly too high, most of all in the magnets Fe and FeSn, at 1.7 and 2.6 times the measured."}, "notes": ["BoltzTraP2 interpolated the bands from 1064 irreducible k-points. The sums over the Fermi surface are at 300 K, without spin–orbit coupling. The plasma frequency is Drude's, unscreened. All electrons are taken to have one mean free path λ, which isn't calculated. Correlations that make electrons heavier are left out."], "structure": {"cell": {"a": 2.808, "c": 27.419}, "sites": [["Zn", "3a", 0, 0, 0], ["Al", "3b", 0, 0, 0.5], ["Al", "6c", 0, 0, 0.2515]], "relaxed_in": "r²SCAN", "starting_structure": "a calculated one from the Alexandria database"}, "values": {"plasma_frequency_eV": 10.53, "rms_fermi_velocity_1e5_m_per_s": 14.1, "resistivity_times_mean_free_path_1e-16_ohm_m2": 6.51, "lowest_plasma_frequency_eV": 10.52, "highest_plasma_frequency_eV": 10.56, "resistivity_times_mean_free_path_along_best_axis_1e-16_ohm_m2": 6.44, "resistivity_times_mean_free_path_along_worst_axis_1e-16_ohm_m2": 6.67}, "ground_state": {"method": "r²SCAN", "program": "dft", "energy_above_hull_meV_per_atom": 19, "magnetic_order": "none"}, "notes_on_the_results": {"notes": ["The plasma frequency is 10.52 eV in the ab plane and 10.56 along c, with a root mean square of 10.53. On their own k-mesh, these sums have 0.33 states per eV and atom at the Fermi level.", "The resistivity times λ is 6.44 × 10⁻¹⁶ Ω m² in the ab plane and 6.67 along c, with a harmonic mean of 6.51."]}, "run_times": {"this_property": ["r²SCAN single point with band energies, 4 runs (4 atoms, 784 k-points): from 8 s (bands at 140 k-points) to 11 s (bands at 320 k-points) on 4 vCPUs (AMD EPYC), summing to 37 s.", "r²SCAN single point with band energies (4 atoms, 784 k-points, bands at 1,064 k-points): 7 s on 16 vCPUs (AMD EPYC).", "BoltzTraP2, band interpolation and Boltzmann transport, 3 runs (4 atoms, 4 bands): from 8 s (140 irreducible k-points) to 14 s (1,064 irreducible k-points) on 4 vCPUs (Intel Xeon), summing to 31 s.", "Together these used 6.4 vCPU-minutes."]}}